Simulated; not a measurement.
{"series": "NH* → H* + N* on CoAl(110)", "what_changes": "the layer that covers the face", "about": "These values are gathered from the members' own records, and the series may have further members that aren't given here. A pair of members is compared in the methods that have both. The methods disagree on it if two put it in opposite orders, each by more than any stated margin, and it's otherwise too close to tell if one is within that margin. Signs are counted likewise. A percentage is null where the mean size is within the margin. Agreement between methods doesn't show that they're right.", "quantities": [{"quantity": "the top above the reactants, in eV", "methods_and_checks": ["Plane-wave PAW DFT. rev-vdW-DF2 made the structures and vibrations, from starts that learned potentials proposed, and r²SCAN+rVV10, optB88-vdW and RPBE are single points on those structures. optB88-vdW is close kin to rev-vdW-DF2, so their agreement shows little. RPBE has no dispersion, so it binds large fragments too weakly, to the slab and to each other. A star marks what is adsorbed. Energies are electronic, with no zero-point energy unless they say so. PET-MAD ran with D3 dispersion. A covered cell keeps its whole layer, and no barrier to getting through that is counted. Against 15 barriers of small molecules on Ru, Rh, Ir and NiAl, derived from measurements (three are those of functionals that match molecular beams, one of them RPBE), the mean absolute error was 0.41 eV (46% of the mean size) in rev-vdW-DF2, 0.50 (55%) in r²SCAN+rVV10, 0.35 (39%) in optB88-vdW and 0.16 (18%) in RPBE. On average rev-vdW-DF2 put the 7 from the gas 0.56 eV (77%) too low, the 5 splittings on the surface 0.29 eV (31%) too low and the 3 recombinations 0.28 eV (22%) too high. In rev-vdW-DF2, 29 differences between them of over 0.2 eV (0.87 on average) were 58% off, and 86% had the right sign. So rev-vdW-DF2 missed our pass mark (0.2 eV and 25%, with differences under 50% off and 85% right in sign). RPBE met it. Trends between faces are barely tested. No measured case had a halogen, a precursor or a large ligand, or was on Mo or a silicide. That check is of clean faces. Among spectators only two values were checked, water's binding among O on Ru and CO's barrier to burning among O on Rh (with 0.44 of a layer, against the measured 0.5), and the mean absolute error was 0.18 eV (20% of the mean size) in rev-vdW-DF2, 0.33 (37%) in r²SCAN+rVV10, 0.18 (21%) in optB88-vdW and 0.27 (30%) in RPBE. These are too few for a pass."], "members": [{"member": "none", "rev-vdW-DF2": 1.39, "r²SCAN+rVV10": 1.47, "optB88-vdW": 1.43, "RPBE": 1.42}, {"member": "Al(CH3)*, 6 in the cell, or 6.6 a nm²", "note": "Its own record lists doubts. ", "r²SCAN+rVV10": 1.87, "optB88-vdW": 1.96, "RPBE": 2.1}, {"member": "AlCl*, 6 in the cell, or 6.6 a nm²", "note": "Its own record lists doubts. ", "rev-vdW-DF2": 1.79, "r²SCAN+rVV10": 1.8, "optB88-vdW": 1.82, "RPBE": 1.72}, {"member": "Al*, 13 in the cell, or 14.3 a nm²", "note": "Its own record lists doubts.", "rev-vdW-DF2": 1.71, "r²SCAN+rVV10": 1.8, "optB88-vdW": 1.73, "RPBE": 1.72}]}]}